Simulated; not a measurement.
{"material": "amorphous SiO₂/largely crystalline HfO₂ with an oxide layer of Rb", "family": "dipole layers between amorphous silica and largely crystalline hafnia", "design": {"dopant": "Rb", "codopant": null, "share": 50}, "added_cations_1e14_per_cm2": {"Rb": 7.26}, "method": "Learned potentials made this structure. NEP89 quenched the two films, and PET-MAD relaxed them, and then, with every mass set to 25 u, melted the middle of the stack at 5000 K, held it at 3200 K for 4.5 ps, cooled it to 1400 K in 9 ps and then to 100 K, and relaxed it. r²SCAN at 500 eV (PAW, Γ point, dipole correction) then relaxed it for up to 12 steps, towards 0.12 eV/Å. Atoms tagged 0 stayed where the potentials put them, and those tagged 2 moved as one body. The undoped stacks' and crystalline oxides' values were calculated beforehand in the DFT code, with the same PAW files. A threshold shift is the vacuum step of a blank, which is the same stack with a layer of HfO₂, less this stack's.", "check_against_measurements": "This method missed its check: for six elements, differences between mean shifts were 0.32 V off, where 0.25 was allowed and predicting no change gives 0.44. That supports a large change's direction, and not its size. The other quantities are unchecked. No measured shift was compared for Rb.", "limits": "There is no silicon channel, gate metal or fixed charge, and the layer was put at the interface by hand. The potentials have no explicit long-range electrostatics. PET-MAD's energies favour large dipoles more than r²SCAN's do, so it probably exaggerates differences between layers. The slab's free faces can set its gap. The melt's height is fixed by an assumed volume for each oxide, which the added thickness mostly repeats.", "note": "This is one small glass. Its step scatters from glass to glass by 0.6 to 1.2 V, depending on the layer, so only the mean of many is a prediction. A state's shares are as the DFT code divides it among the atoms, and another division would give other shares.", "zero_of_the_shifts": "The blank only adds HfO₂ to HfO₂, which should shift nothing, yet its vacuum step lies 0.26 ± 0.05 V from that of the stack with no layer, for an unknown cause. So the zero of these shifts is unsure by about that much, and those from the blank were mostly more negative than the measured ones.", "threshold_shift_of_all_cells_V": {"mean": -2.166, "standard_error": 0.126, "cells": 112, "mean_from_the_stack_with_no_layer": -1.906}, "r2SCAN": {"vacuum_step_hafnia_less_silica_eV": -0.28, "slab_gap_eV": 3.681, "highest_filled_state_shares": {"O": 0.93, "Si": 0.05, "Hf": 0.0, "Rb": 0.02}, "lowest_empty_state_shares": {"O": 0.58, "Si": 0.29, "Hf": 0.04, "Rb": 0.08}, "threshold_shift_V": -0.686, "largest_force_left_eV_per_angstrom": 0.38, "dopants": {"Rb": {"effective_coordination_number": 5.14, "oxygen_bond_angstrom": 2.848, "share_of_its_oxygens_on_Si": 0.74, "share_of_its_oxygens_on_Hf": 0.41}}, "Si_O_Si_bridges": 43, "oxygens_on_one_Si": 10, "O_O_bonds": 0}, "HSE06_on_that_structure": {"vacuum_step_hafnia_less_silica_eV": -0.334, "slab_gap_eV": 4.702}, "structure_from_the_learned_potentials": {"cell_angstrom": [10.5, 10.5, 29.0], "elements": "O Si Si Si O O O Si O O O O O O O Si O O Si Si O O Si O O Si O O Si O Si O Si O Si O O O Si O O O O O Si Si O O O Si O O O O Si O O Si O O O O O Si O Si O Si Si Si O O O O Hf O O O Hf Hf O Hf O Hf Hf O O Hf O O O O Hf O O O O Hf Hf O O O Hf O O Hf O O O O Hf O Hf Hf O O Hf Hf Hf O O O O O O O O O Hf O O Hf Hf Hf Hf O O O O Hf O O O O O O O Rb Rb Rb Rb Rb Rb Rb O Rb", "tags": "000101011001010100111011011100010111100000010000100101010111101011000101121212111112222212121112122222221121222112121211212212111121221211222111111111111111", "positions_angstrom": [[7.743, 0.365, 5.475], [9.655, 6.299, 8.094], [7.18, 1.645, 6.35], [6.174, 2.303, 16.391], [1.966, 5.513, 5.677], [2.82, 3.972, 9.619], [10.245, 7.582, 7.309], [2.283, 9.329, 10.27], [1.799, 0.328, 10.786], [6.762, 8.245, 5.28], [7.498, 1.3, 7.928], [9.749, 0.837, 10.528], [8.402, 5.485, 7.443], [5.788, 9.571, 12.419], [0.429, 5.288, 8.015], [0.902, 6.934, 11.903], [3.124, 0.401, 6.701], [3.268, 7.054, 7.439], [2.118, 8.254, 14.469], [1.908, 4.011, 10.999], [5.692, 4.675, 11.528], [9.973, 4.476, 5.723], [5.68, 6.158, 11.04], [7.16, 6.928, 11.074], [5.882, 6.712, 7.268], [8.695, 6.294, 11.107], [7.037, 3.705, 16.44], [7.024, 9.912, 10.005], [1.796, 0.036, 7.571], [5.55, 1.588, 6.15], [4.544, 6.226, 8.026], [1.414, 8.138, 10.901], [3.195, 3.532, 8.118], [9.258, 6.648, 9.58], [9.088, 0.759, 12.061], [0.758, 2.886, 10.528], [9.817, 1.492, 13.211], [1.057, 1.199, 8.466], [6.973, 10.341, 8.477], [4.412, 6.795, 5.141], [4.245, 4.676, 7.644], [9.366, 8.758, 5.289], [4.045, 2.17, 8.226], [3.764, 9.23, 10.922], [7.913, 9.271, 5.87], [8.308, 4.665, 6.046], [7.144, 5.593, 5.242], [2.264, 9.379, 8.617], [7.437, 1.209, 11.8], [2.872, 6.86, 5.862], [5.365, 10.351, 8.119], [4.882, 6.429, 9.593], [7.734, 9.245, 7.518], [4.798, 7.081, 12.122], [6.051, 6.814, 5.656], [1.303, 5.519, 11.205], [7.751, 3.126, 6.02], [7.096, 10.079, 11.62], [1.586, 7.064, 13.398], [3.533, 8.787, 13.635], [2.428, 7.593, 15.955], [1.903, 3.441, 7.106], [8.726, 4.794, 11.516], [0.908, 4.65, 6.583], [9.795, 7.098, 12.068], [4.433, 8.626, 12.279], [0.64, 10.018, 6.6], [0.274, 8.526, 6.109], [4.538, 0.976, 7.268], [0.729, 1.344, 10.076], [1.712, 7.989, 5.471], [8.55, 9.667, 12.228], [6.04, 5.941, 18.259], [2.194, 5.814, 22.038], [9.825, 2.331, 19.71], [10.167, 2.318, 21.831], [8.526, 5.968, 18.07], [2.195, 9.314, 22.041], [4.624, 2.321, 19.726], [4.635, 5.809, 19.689], [3.137, 2.319, 18.217], [9.985, 5.885, 19.651], [0.786, 9.375, 18.1], [3.66, 9.313, 23.438], [6.325, 0.57, 22.336], [7.44, 2.321, 22.039], [4.912, 5.819, 21.854], [6.325, 7.568, 22.336], [1.099, 9.44, 14.617], [4.955, 0.567, 23.811], [0.788, 5.807, 18.078], [7.771, 4.07, 23.855], [9.976, 9.271, 19.662], [6.061, 4.024, 20.077], [0.835, 4.104, 20.17], [7.437, 9.32, 22.041], [6.018, 9.232, 18.252], [3.66, 2.312, 23.438], [8.917, 2.318, 23.419], [10.209, 7.568, 23.786], [7.769, 0.571, 23.854], [10.166, 5.817, 21.831], [3.659, 5.813, 23.436], [4.912, 9.318, 21.855], [0.864, 7.574, 20.039], [2.052, 0.575, 18.624], [2.512, 7.562, 23.854], [8.846, 0.482, 19.9], [2.512, 4.063, 23.854], [4.956, 7.564, 23.811], [1.08, 0.563, 22.319], [8.316, 2.328, 18.365], [2.176, 7.566, 18.135], [1.08, 4.063, 22.316], [3.277, 9.467, 18.097], [2.512, 0.563, 23.859], [7.36, 4.224, 18.405], [8.917, 5.817, 23.418], [2.061, 4.068, 18.591], [3.514, 4.062, 20.024], [10.211, 4.065, 23.787], [8.514, 9.218, 18.08], [10.208, 0.568, 23.787], [4.956, 4.067, 23.812], [6.026, 7.583, 20.253], [4.913, 2.32, 21.855], [6.057, 0.598, 20.135], [7.093, 0.918, 16.439], [4.628, 9.327, 19.715], [3.54, 7.572, 19.721], [2.195, 2.312, 22.04], [7.311, 7.584, 18.685], [1.08, 7.564, 22.316], [8.916, 9.318, 23.419], [7.331, 0.485, 18.474], [7.439, 5.818, 22.039], [3.264, 5.688, 18.101], [8.793, 7.575, 20.051], [7.77, 7.568, 23.853], [6.325, 4.069, 22.337], [10.165, 9.318, 21.831], [3.515, 0.576, 20.045], [0.828, 0.53, 20.198], [8.853, 4.183, 19.872], [5.039, 2.264, 15.3], [2.682, 3.486, 12.253], [5.762, 2.217, 18.054], [2.093, 1.303, 13.662], [4.876, 9.87, 15.77], [4.819, 2.241, 11.096], [7.595, 3.575, 13.512], [8.518, 3.3, 9.519], [9.817, 0.702, 15.842], [4.032, 4.921, 14.113], [0.671, 2.283, 18.193], [9.824, 7.325, 15.667]]}, "structure_after_r2SCAN": {"cell_angstrom": [10.5, 10.5, 29.0], "elements": "O Si Si Si O O O Si O O O O O O O Si O O Si Si O O Si O O Si O O Si O Si O Si O Si O O O Si O O O O O Si Si O O O Si O O O O Si O O Si O O O O O Si O Si O Si Si Si O O O O Hf O O O Hf Hf O Hf O Hf Hf O O Hf O O O O Hf O O O O Hf Hf O O O Hf O O Hf O O O O Hf O Hf Hf O O Hf Hf Hf O O O O O O O O O Hf O O Hf Hf Hf Hf O O O O Hf O O O O O O O Rb Rb Rb Rb Rb Rb Rb O Rb", "tags": "000101011001010100111011011100010111100000010000100101010111101011000101121212111112222212121112122222221121222112121211212212111121221211222111111111111111", "positions_angstrom": [[7.743, 0.365, 5.475], [9.655, 6.299, 8.094], [7.18, 1.645, 6.35], [5.872, 2.573, 15.808], [1.966, 5.513, 5.677], [2.828, 3.984, 9.615], [10.245, 7.582, 7.309], [2.217, 9.42, 10.251], [1.767, 0.416, 10.771], [6.762, 8.245, 5.28], [7.498, 1.3, 7.928], [9.687, 0.924, 10.412], [8.402, 5.485, 7.443], [5.768, 9.613, 12.335], [0.429, 5.288, 8.015], [0.817, 6.998, 11.713], [3.124, 0.401, 6.701], [3.268, 7.054, 7.439], [1.991, 8.44, 14.074], [1.811, 4.128, 10.917], [5.667, 4.646, 11.432], [9.973, 4.476, 5.723], [5.654, 6.152, 11.008], [7.139, 6.883, 11.039], [5.882, 6.712, 7.268], [8.675, 6.279, 10.997], [6.505, 4.08, 15.957], [7.053, 9.833, 9.975], [1.796, 0.036, 7.571], [5.55, 1.588, 6.15], [4.544, 6.226, 8.026], [1.252, 8.267, 10.792], [3.195, 3.532, 8.118], [9.223, 6.789, 9.525], [8.996, 0.974, 11.91], [0.732, 2.954, 10.48], [9.639, 1.824, 13.032], [1.057, 1.199, 8.466], [6.973, 10.341, 8.477], [4.412, 6.795, 5.141], [4.245, 4.676, 7.644], [9.366, 8.758, 5.289], [4.045, 2.17, 8.226], [3.722, 9.22, 10.817], [7.913, 9.271, 5.87], [8.308, 4.665, 6.046], [7.144, 5.593, 5.242], [2.264, 9.379, 8.617], [7.322, 1.312, 11.587], [2.872, 6.86, 5.862], [5.365, 10.351, 8.119], [4.874, 6.445, 9.577], [7.734, 9.245, 7.518], [4.816, 7.101, 12.068], [6.051, 6.814, 5.656], [1.196, 5.645, 10.918], [7.751, 3.126, 6.02], [7.071, 10.163, 11.558], [1.568, 7.094, 13.16], [3.526, 8.8, 13.463], [2.111, 7.893, 15.602], [1.903, 3.441, 7.106], [8.766, 4.741, 11.26], [0.908, 4.65, 6.583], [9.711, 7.079, 12.027], [4.436, 8.649, 12.148], [0.64, 10.018, 6.6], [0.274, 8.526, 6.109], [4.538, 0.976, 7.268], [0.686, 1.425, 10.038], [1.712, 7.989, 5.471], [8.516, 9.875, 12.259], [5.766, 6.383, 17.641], [1.928, 6.221, 21.424], [9.521, 2.763, 19.11], [9.902, 2.726, 21.217], [8.277, 6.395, 17.434], [1.929, 9.722, 21.426], [4.344, 2.685, 19.103], [4.366, 6.202, 19.085], [2.847, 2.737, 17.566], [9.714, 6.293, 19.062], [0.506, 9.802, 17.52], [3.395, 9.72, 22.824], [6.059, 0.977, 21.722], [7.174, 2.728, 21.424], [4.647, 6.226, 21.24], [6.059, 7.975, 21.722], [1.053, 9.681, 13.888], [4.69, 0.974, 23.196], [0.519, 6.167, 17.499], [7.505, 4.477, 23.241], [9.688, 9.703, 19.072], [5.77, 4.396, 19.38], [0.542, 4.507, 19.578], [7.172, 9.727, 21.427], [5.756, 9.638, 17.662], [3.395, 2.72, 22.824], [8.652, 2.725, 22.805], [9.944, 7.976, 23.171], [7.504, 0.978, 23.24], [9.9, 6.225, 21.217], [3.394, 6.22, 22.822], [4.646, 9.726, 21.241], [0.594, 7.98, 19.439], [1.756, 0.991, 18.03], [2.247, 7.97, 23.24], [8.565, 0.912, 19.295], [2.247, 4.47, 23.24], [4.69, 7.972, 23.197], [0.815, 0.971, 21.705], [7.942, 2.792, 17.832], [1.89, 7.978, 17.666], [0.815, 4.47, 21.702], [2.993, 9.863, 17.54], [2.246, 0.97, 23.245], [7.095, 4.702, 17.819], [8.652, 6.224, 22.804], [1.791, 4.463, 18.026], [3.243, 4.436, 19.44], [9.945, 4.472, 23.173], [8.237, 9.636, 17.514], [9.942, 0.975, 23.172], [4.69, 4.474, 23.198], [5.768, 7.989, 19.643], [4.648, 2.727, 21.241], [5.785, 0.999, 19.553], [6.974, 1.346, 15.795], [4.365, 9.746, 19.121], [3.291, 7.973, 19.173], [1.93, 2.719, 21.426], [7.05, 8.009, 18.09], [0.814, 7.972, 21.702], [8.651, 9.725, 22.804], [7.062, 0.899, 17.871], [7.174, 6.226, 21.425], [3.001, 6.079, 17.544], [8.527, 7.98, 19.454], [7.505, 7.975, 23.239], [6.059, 4.476, 21.723], [9.9, 9.725, 21.217], [3.219, 0.995, 19.444], [0.542, 0.942, 19.593], [8.563, 4.634, 19.297], [4.792, 2.482, 14.654], [2.488, 3.806, 12.296], [5.365, 2.23, 17.38], [1.713, 1.877, 13.95], [4.65, 10.264, 15.327], [4.539, 2.206, 11.73], [7.592, 3.672, 13.34], [7.236, 3.528, 9.523], [9.369, 0.035, 15.139], [3.94, 5.227, 14.18], [0.363, 2.699, 17.604], [9.792, 6.702, 15.02]]}, "run_times": ["melt and quench of 2 cells with the learned potential PET-MAD, 64 runs (156 atoms): 2,021 to 5,232 s each on 4 vCPUs (AMD EPYC, Intel Xeon).", "r²SCAN relaxation, 121 runs (156 atoms): 140 to 1,164 s each on 16 vCPUs (AMD EPYC, Intel Xeon).", "HSE06 single point, 4 runs (156 atoms): 389 to 1,005 s each on 16 vCPUs (AMD EPYC, Intel Xeon)."]}